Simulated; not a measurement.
{"material": "amorphous Ge₂₂Sb₂₀Te₃₃Se₂₅", "family": "infrared chalcogenide glasses", "design": {"base": "Te", "second": "Se", "second_percent": 25, "third": "Sb", "third_percent": 20, "fourth": "Ge", "fourth_percent": 22}, "nominal_atomic_percent": {"Ge": 22.0, "Sb": 20.0, "Se": 25.0, "Te": 33.0}, "method": "One cell of this glass, which learned potentials quenched from the melt and DFT then relaxed. One cell's values scatter about the glass's. The melts were cooled under a load, which was chosen to bring six trial glasses near their measured densities. So fast a quench leaves more disorder than a real glass has, and the composition may really crystallise or unmix. VASP then calculated the cells in r²SCAN+rVV10 at one k-point, without spin. A cell counts as relaxed if no force is over 0.15 eV/Å. A learned potential proposes how the ions follow a strain or a field, and directions in which it slides are pinned. That can leave one cell's modulus a fifth too high. The moduli are Voigt's averages, an upper bound. Neighbours are counted within 0.4 Å of the sum of their covalent radii but not across four-membered rings, and their means are over the atoms. The mean bond length averages each kind of bond's median. The formation energy is from the elements' crystals and molecules, whose runs had their own cutoff and k-meshes, with no correction. The electrons' responses are plain r²SCAN's. The spectrum is of independent electrons on a finer mesh, with the empty bands raised by HSE06's shift. Tauc's line is fitted where α is 100,000 to 400,000 per cm. The index is at 1550 nm, from that spectrum alone. The index leaves out the defects' absorption, below the Tauc gap or under 0.25 eV in r²SCAN. A nearly gapless cell's index can be a fifth from the others'.", "check_against_measurements": {"summary": "Against measurements on chalcogenide films and glasses, this method's mean error, and its root-mean-square error in a change, were: density 3% low and 4% (32 cases, and 1 with no value); Young's modulus 14% low and 20% (32 cases); index 7% high and 11% (18 cases); dielectric constant κ 4% high and 24% (8 cases, and 2 with no value); Tauc gap 22% low and 29% (27 cases). Over amorphous materials of all sorts, they were 1% high and 2% for 50 bond lengths, and 1% high and 13% for 53 coordination numbers. Between like materials the Tauc gap did no better than predicting no change. There were too few cases to judge dielectric constant κ. No formation energy or thermal conductivity was compared.", "properties": {"density": {"bar": "met", "least_change_taken_as_resolved": "10%"}, "Young's modulus": {"bar": "missed, with an error in a change of 20%, against a bar of 13% and 44% for predicting no change", "least_change_taken_as_resolved": "22%"}, "refractive index": {"bar": "missed, with an error in a change of 11%, against a bar of 3.5% and 22% for predicting no change", "least_change_taken_as_resolved": "13%"}, "mean bond length": {"bar": "missed, with an error in a change of 2.7% among films, against a bar of 2% and 22% for predicting no change", "least_change_taken_as_resolved": "4%"}, "mean coordination number": {"bar": "missed, with an error in a change of 13% (15% among films), against a bar of 10% and 69% for predicting no change", "least_change_taken_as_resolved": "17%"}}, "failed": {"Tauc gap, between like materials": "an error in a change of 29%, against a bar of 9% and 24% for predicting no change"}}, "atoms_in_the_cell": {"Ge": 22, "Sb": 20, "Se": 25, "Te": 33}, "density_g_per_cm3": 5.189, "youngs_modulus_gpa": 15.215, "mean_coordination": 2.7, "mean_bond_length_angstrom": 2.662, "formation_energy_ev_per_atom": -0.067, "refractive_index": 3.791, "tauc_gap_ev": 0.967, "bulk_modulus_gpa": 13.893, "shear_modulus_gpa": 5.774, "hse06_gap_between_levels_at_gamma_ev": 0.844, "failures": ["It gave no response to a field. The electrons didn't reach self-consistency."], "structure_from_the_learned_potential": {"cubic_cell_side_angstrom": 14.777, "positions_angstrom": {"Ge": [[13.46, 3.016, 9.143], [12.295, 6.033, 7.799], [4.685, 13.813, 0.617], [8.487, 2.732, 3.045], [6.531, 9.964, 10.363], [2.633, 14.073, 12.267], [4.307, 6.448, 3.907], [13.732, 0.715, 3.449], [1.82, 12.205, 13.821], [12.104, 4.865, 3.038], [5.716, 4.26, 12.219], [9.833, 0.617, 0.693], [9.171, 9.116, 1.784], [9.096, 12.418, 12.761], [14.525, 8.982, 7.548], [8.468, 7.2, 6.15], [5.597, 0.765, 3.492], [12.232, 7.109, 0.437], [2.595, 13.526, 3.672], [13.919, 14.482, 0.136], [0.014, 12.978, 6.789], [0.935, 1.001, 11.759]], "Sb": [[6.132, 11.196, 3.232], [6.069, 13.553, 10.446], [1.0, 6.562, 1.726], [0.918, 3.994, 4.911], [4.538, 3.931, 14.655], [1.822, 10.291, 9.736], [4.927, 8.339, 7.466], [1.34, 9.223, 5.408], [1.783, 4.656, 11.232], [5.089, 7.901, 13.728], [9.781, 12.618, 9.094], [11.556, 11.773, 2.483], [13.114, 10.205, 13.831], [10.703, 4.219, 10.745], [8.93, 3.565, 13.698], [10.93, 2.491, 8.296], [8.521, 11.554, 4.913], [7.183, 3.348, 6.179], [4.152, 0.616, 7.056], [8.573, 8.263, 9.87]], "Se": [[12.468, 7.836, 12.961], [13.323, 3.011, 4.381], [7.448, 2.7, 11.758], [12.49, 8.076, 6.688], [10.586, 1.635, 13.395], [11.413, 6.572, 9.913], [0.411, 12.64, 0.947], [7.793, 4.772, 4.007], [13.115, 4.938, 0.7], [6.589, 11.682, 8.672], [4.858, 13.717, 5.09], [3.326, 0.469, 1.952], [10.691, 2.462, 2.311], [14.466, 1.664, 1.241], [9.835, 13.382, 3.566], [1.329, 2.911, 13.131], [6.843, 9.334, 1.515], [8.096, 1.206, 4.864], [14.384, 4.899, 7.977], [13.092, 3.549, 11.439], [11.697, 13.656, 0.501], [10.0, 9.57, 4.001], [0.799, 7.861, 9.367], [8.769, 14.218, 10.89], [10.172, 10.745, 0.415]], "Te": [[13.621, 14.377, 12.348], [6.622, 0.784, 8.319], [5.9, 6.06, 1.079], [10.45, 10.7, 11.069], [6.193, 8.399, 4.89], [7.07, 2.256, 0.831], [3.051, 10.822, 7.018], [3.029, 8.411, 2.534], [2.935, 6.627, 6.447], [1.035, 9.929, 12.825], [7.047, 6.529, 12.258], [12.097, 14.316, 9.292], [4.474, 2.916, 5.408], [2.777, 6.126, 13.537], [13.864, 11.19, 8.757], [10.591, 4.669, 6.448], [12.364, 14.177, 6.554], [14.36, 11.46, 4.622], [9.749, 6.694, 1.139], [13.567, 9.04, 1.649], [14.348, 6.567, 4.184], [1.254, 0.744, 4.977], [3.822, 11.398, 0.459], [0.811, 1.447, 9.173], [4.242, 8.708, 10.666], [2.3, 4.116, 2.463], [3.077, 13.23, 9.902], [4.205, 3.776, 10.166], [7.01, 13.519, 1.721], [7.029, 6.235, 8.282], [6.641, 11.261, 12.614], [9.246, 9.449, 7.472], [4.829, 0.385, 13.158]]}}, "structure_relaxed_by_dft": {"cubic_cell_side_angstrom": 14.843, "positions_angstrom": {"Ge": [[13.477, 3.065, 9.388], [12.256, 6.05, 7.872], [4.73, 13.918, 0.783], [8.547, 2.715, 3.085], [6.304, 9.937, 10.183], [2.738, 14.08, 12.365], [4.387, 6.311, 3.742], [13.849, 0.681, 3.425], [1.955, 12.202, 13.936], [12.205, 4.903, 3.117], [5.882, 4.475, 12.295], [9.915, 0.629, 0.711], [9.35, 9.22, 1.637], [8.537, 12.213, 12.969], [14.41, 9.055, 7.356], [8.638, 7.188, 6.037], [5.701, 0.847, 3.586], [12.391, 7.118, 0.451], [2.659, 13.606, 3.784], [14.039, 14.512, 0.144], [14.491, 13.217, 6.934], [1.074, 1.018, 11.982]], "Sb": [[6.31, 11.06, 3.335], [5.951, 13.571, 10.431], [1.062, 6.443, 1.656], [0.964, 3.982, 4.978], [4.538, 3.991, 14.613], [1.754, 10.302, 9.568], [5.026, 8.441, 7.078], [1.214, 9.486, 5.248], [1.863, 4.514, 11.162], [4.998, 7.922, 14.412], [9.666, 12.604, 9.339], [11.814, 11.76, 2.475], [13.45, 10.2, 13.937], [10.807, 4.458, 11.019], [9.119, 3.617, 13.845], [10.88, 2.472, 8.705], [8.771, 11.643, 4.889], [7.235, 3.337, 6.323], [4.2, 0.646, 7.152], [8.415, 8.306, 9.861]], "Se": [[12.746, 7.823, 13.062], [13.443, 3.005, 4.348], [7.588, 2.852, 11.888], [12.409, 7.973, 6.556], [10.671, 1.626, 13.44], [11.43, 6.748, 9.967], [0.414, 12.592, 0.908], [7.76, 4.715, 4.076], [13.181, 4.907, 0.76], [6.558, 11.765, 8.606], [4.947, 13.852, 5.178], [3.284, 0.475, 2.029], [10.759, 2.519, 2.33], [14.653, 1.624, 1.237], [10.074, 13.413, 3.495], [1.444, 2.981, 13.27], [7.11, 9.884, 1.135], [8.116, 1.151, 4.854], [14.336, 4.9, 8.057], [13.195, 3.726, 11.656], [11.822, 13.734, 0.506], [10.175, 9.65, 3.893], [0.692, 7.912, 9.117], [8.617, 14.112, 11.186], [10.513, 10.713, 0.266]], "Te": [[13.802, 14.411, 12.424], [6.687, 0.798, 8.42], [6.111, 5.872, 1.181], [10.01, 10.513, 11.299], [6.555, 8.128, 4.396], [7.189, 2.267, 0.846], [2.852, 11.069, 6.914], [3.182, 8.308, 2.32], [2.868, 6.935, 6.177], [1.289, 9.894, 12.914], [6.994, 6.837, 12.441], [12.026, 14.308, 9.58], [4.506, 3.009, 5.607], [2.835, 6.147, 13.589], [13.657, 11.168, 8.685], [10.598, 4.451, 6.709], [12.013, 14.485, 6.836], [14.17, 11.798, 4.658], [9.89, 6.752, 1.128], [13.755, 9.024, 1.702], [14.49, 6.565, 4.146], [1.239, 0.737, 5.078], [3.866, 11.511, 0.714], [1.041, 1.836, 9.455], [4.135, 8.47, 10.003], [2.382, 4.053, 2.538], [2.952, 13.353, 9.903], [4.406, 3.831, 10.242], [7.028, 13.663, 1.956], [6.848, 6.231, 7.917], [6.014, 11.166, 12.449], [9.085, 9.508, 7.408], [4.985, 0.251, 13.297]]}}, "run_times": ["melt and quench on a learned NEP in LAMMPS, and an anneal on PET-MAD-S 1.6, 6 runs (100 atoms): 1,140 to 1,193 s each on 4 vCPUs (AMD EPYC).", "r²SCAN+rVV10 relaxation in VASP, 6 runs (100 atoms): 392 to 7,864 s each on 16 vCPUs (AMD EPYC, Intel Xeon).", "r²SCAN response to a field in VASP, 2 runs (100 atoms): 3,398 to 4,295 s each on 16 vCPUs (AMD EPYC, Intel Xeon).", "r²SCAN+rVV10 force constants in VASP, 2 runs (100 atoms): 612 to 629 s each on 16 vCPUs (AMD EPYC).", "r²SCAN+rVV10 elastic constants in VASP, 6 runs (100 atoms): 1,032 to 2,612 s each on 16 vCPUs (AMD EPYC).", "HSE06 levels in VASP, 4 runs (100 atoms): 156 to 220 s each on 16 vCPUs (AMD EPYC, Intel Xeon).", "r²SCAN optical spectrum in VASP, 4 runs (100 atoms): 318 to 573 s each on 16 vCPUs (AMD EPYC, Intel Xeon).", "r²SCAN response to a field in VASP, with no result, 2 runs: 8,304 to 9,711 s each on 16 vCPUs (AMD EPYC)."]}